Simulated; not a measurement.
{"formula": "Co21Ge2B6", "space_group": "Fm-3m", "property": "electric field gradients and quadrupole couplings", "method": {"name": "r²SCAN", "program": "dft", "known_error": "In our tests on 74 crystals, none a known magnet or with a U, 83 quadrupole couplings lay typically 10% from the measured ones, but small ones can be far off, and in four salts with nearly degenerate d orbitals Fe's Mössbauer splittings were mostly 1.6 to 3 times too large."}, "notes": ["The gradients are for atoms at rest. Vzz is the tensor's principal value of largest size. A coupling is the size of eQVzz/h, for the isotope's tabulated quadrupole moment Q (Stone, IAEA, INDC(NDS)-0833, 2021). A site's number counts its element's sites in the structure's order.", "The gradients are those of the magnetic state, whose order, uneven filling of the orbitals or slight distortion can give a site a gradient or an asymmetry that the structure's symmetry forbids. Where it makes a site's atoms differ, the largest is given. An NQR line leaves out the hyperfine field of that order, which would split it.", "The remaining notes are on the crystal's structure and ground state.", "r²SCAN puts the magnetic metals Cr, Fe and Co too low in energy beside many of their compounds, so one that has been made can seem unstable, most of all where that element is among its competing phases.", "r²SCAN can give a metal moments that are too large, or that the real one lacks, and can choose the wrong order."], "caution": "Some of these results are doubtful; see the notes after them.", "values": {"sites": {"Co1": {"Vzz_1e21_V_per_m2": 0.0}, "Co2": {"Vzz_1e21_V_per_m2": 0.1, "asymmetry": 0.0, "isotope": "59Co", "quadrupole_coupling_size_MHz": 0.969, "highest_NQR_line_MHz": 0.208}, "Co3": {"Vzz_1e21_V_per_m2": -5.95, "asymmetry": 0.87, "isotope": "59Co", "quadrupole_coupling_size_MHz": 60.4, "highest_NQR_line_MHz": 11.9}, "Ge": {"Vzz_1e21_V_per_m2": 0.0}, "B": {"Vzz_1e21_V_per_m2": 0.38, "asymmetry": 0.0, "Vzz_axis": "along ⟨100⟩", "isotope": "11B", "quadrupole_coupling_size_MHz": 0.374, "highest_NQR_line_MHz": 0.187}}}, "structure": {"cell": {"a": 10.384}, "sites": [["Co", "4a", 0, 0, 0], ["Co", "32f", 0.3802, 0.3802, 0.3802], ["Co", "48h", 0, 0.1698, 0.1698], ["Ge", "8c", 0.25, 0.25, 0.25], ["B", "24e", 0.2788, 0, 0]], "relaxed_in": "r²SCAN", "starting_structure": "a calculated one from the Materials Project"}, "ground_state": {"method": "r²SCAN", "program": "dft", "energy_above_hull_meV_per_atom": 27, "magnetic_order": "ferromagnetic"}, "notes_on_the_results": {"notes": ["Among the atoms of B, Vzz lies along 3 different directions.", "By Löwdin's projections, B's p orbital along the axis of Vzz holds 0.95 electrons, and the two across it 1.00 each on average. These counts move charge from anions to cations, so they compare only between sites with like neighbours, and to about 0.03 electron. In our tests an imbalance of under 0.2 electron followed the gradient poorly.", "At Co2 and Co3, a coarser mesh of k-points may change the gradient by up to a quarter, or by 0.04 × 10²¹ V/m² where it is small.", "Where the asymmetry is near 1, Vzz's sign and axis say little."]}, "run_times": {"this_property": ["r²SCAN single point with electric field gradients, 2 runs (29 atoms, spin-polarised): 36 s (7×7×7 k-mesh) and 39 s (6×6×6 k-mesh) on 16 vCPUs (AMD EPYC).", "r²SCAN single point (29 atoms, 7×7×7 k-mesh, spin-polarised): 50 s on 16 vCPUs (AMD EPYC).", "Together these used 33 vCPU-minutes."]}}